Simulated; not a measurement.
{"formula": "SrCa2CrF8", "space_group": "Pmmm", "property": "Bader charges", "method": {"name": "r²SCAN+U (U = 1 eV on Cr), with Bader's analysis of the density", "program": "our DFT code", "known_error": "In our tests on over 100 crystals, our DFT code's and VASP's mean charges of an element differed by 0.01 e in the median, and by about 0.3 e at most, in perchlorates, where our DFT code's match a calculation with all the electrons."}, "notes": ["A Bader charge is not an oxidation state: in a salt it's usually smaller, and in an alloy it also counts how the atoms share the space.", "Our own script averages the atoms' charges, and gives any maximum of the density on a bond between two like atoms of a non-metal or metalloid to those atoms.", "The remaining notes are on the crystal's structure and ground state.", "In our tests on five chlorides and bromides, the gap in r²SCAN with a U was up to 1.5 eV too narrow. We have tested no fluoride, whose gap may be several eV too narrow.", "r²SCAN+U can choose the wrong magnetic order, or give one to a crystal that really has none."], "structure": {"cell": {"a": 4.042, "b": 5.463, "c": 7.432}, "sites": [["Sr", "1a", 0, 0, 0], ["Ca", "2t", 0.5, 0.5, 0.2647], ["Cr", "1c", 0, 0, 0.5], ["F", "2o", 0.5, 0.2603, 0], ["F", "2p", 0.5, 0.2459, 0.5], ["F", "4u", 0, 0.2484, 0.2781]], "relaxed_in": "r²SCAN+U (U = 1 eV on Cr)", "starting_structure": "a calculated one from the Alexandria database"}, "values": {"mean_charges_e": {"Sr": 1.71, "Ca": 1.69, "Cr": 1.64, "F": -0.84}, "mean_basin_volumes_Å3": {"Sr": 15.8, "Ca": 11.5, "Cr": 10.6, "F": 14.3}}, "ground_state": {"method": "r²SCAN+U", "program": "our DFT code", "energy_above_hull_meV_per_atom": 79, "magnetic_order": "antiferromagnetic"}, "run_times": {"this_property": ["Our DFT code, r²SCAN+U single point with Bader charges (24 atoms, 128 k-points, spin-polarised): 25 s on 16 vCPUs (AMD EPYC)."]}}